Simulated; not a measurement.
{"formula": "Nb4AuIn", "space_group": "Cmmm", "property": "phonon-limited electrical resistivity", "method": {"name": "Harmonic phonons and their coupling to the electrons by linear response in r²SCAN, without spin–orbit coupling, and then the Boltzmann equation, whose result our own script scales to the converged plasma energy", "program": "dft", "known_error": "In our tests it gave 0.35 to 1.6 times the measured resistivities of 37 compounds, and typically 0.85 times."}, "notes": ["The mesh of phonons stands for a supercell 11 Å wide. The electrons' smearing of 0.4 eV, with which the phonons were calculated, can hide a weak charge-density wave. For the sums over the Fermi surface, the phonons and their coupling were interpolated onto a much denser mesh.", "The resistivity that is given without an axis is the inverse of the conductivity's mean over directions, the mean free path is a mean too, and the plasma energy a root mean square.", "Spin–orbit coupling is left out, which may matter with Au.", "In our tests on 20 superconductors, λ in r²SCAN was typically 1.5 times the value inferred from experiment."], "caution": "Some of these results are doubtful; see the notes after them.", "values": {"resistivity_300K_microohm_cm": 20, "resistivity_by_axis_300K_microohm_cm": {"a": 15, "b": 31, "c": 20}, "resistivity_rise_300K_percent_per_K": 0.36, "resistivity_77K_microohm_cm": 2.9, "resistivity_of_8nm_wire_along_best_of_three_axes_300K_microohm_cm": 28, "current_weighted_mean_free_path_300K_nm": 6.9, "drude_lifetime_300K_fs": 9.4, "electronic_thermal_conductivity_by_wiedemann_franz_300K_W_per_m_K": 36, "plasma_energy_eV": 5.1, "plasma_energy_by_axis_eV": {"a": 5.8, "b": 3.9, "c": 5.3}, "root_mean_square_fermi_speed_1e6_m_per_s": 0.56, "states_of_both_spins_at_fermi_level_per_eV_per_atom": 0.56, "electron_phonon_coupling_lambda": 0.45, "transport_electron_phonon_coupling": 0.46, "phonon_energy_below_which_half_of_the_transport_coupling_lies_meV": 20, "phonon_energy_below_which_half_of_the_resistivity_at_77K_lies_meV": 17}, "structure": {"cell": {"a": 3.527, "b": 14.024, "c": 4.454}, "sites": [["Nb", "4i", 0, 0.3316, 0], ["Nb", "4j", 0, 0.1701, 0.5], ["Au", "2a", 0, 0, 0], ["In", "2c", 0.5, 0, 0.5]], "relaxed_in": "r²SCAN", "starting_structure": "a calculated one from the Alexandria database"}, "ground_state": {"method": "r²SCAN", "program": "dft", "energy_above_hull_meV_per_atom": 0, "magnetic_order": "none"}, "notes_on_the_results": {"notes": ["In μΩ cm, the resistivity is 1207 times the transport coupling, λ_tr, over the square of the plasma energy in eV, times 0.95 for how fully 300 K excites the phonons, and times 0.98 for the rest: the current favours the states that scatter least, and the bands change within kT of the Fermi level. The rise with temperature and the value at 77 K are by Ziman's formula, which at 77 K lay 10 to 80% above the full Boltzmann equation in our tests.", "The wire is a square one along a, the best of three directions at right angles, whose walls scatter every electron diffusely. Wires in other directions may differ: in our two tests on cubic metals, they gave up to 7% more in NiAl, and about twice as much in ReO₃.", "The mean free path isn't scaled to the converged plasma energy, and its convergence with the mesh for the Fermi surface wasn't checked. With an eighth of the points on the mesh for the Fermi surface, the resistivity comes out within 1%, and the wire's differs by under 1%. The full mesh's density of states is within 3% of the converged one. The phonons' own mesh wasn't refined. The phonons were calculated directly at none of the wavevectors that would double the primitive cell, so an instability there could be missed."]}, "run_times": {"this_property": ["r²SCAN single point, 2 runs (6 atoms): 7 s (80 k-points) and 23 s (900 k-points) on 4 vCPUs (Intel Xeon).", "r²SCAN relaxation (6 atoms, 450 k-points, 2 steps): 8 s on 16 vCPUs (Intel Xeon).", "r²SCAN DFPT electron–phonon coupling with its ground state, Boltzmann resistivity and Eliashberg equations (6 atoms, 405 k-points, 15-point q-mesh, 7,680-point fine k- and q-mesh): 20 min on 60 vCPUs (Intel Xeon).", "Together these used 20 vCPU-hours."]}}